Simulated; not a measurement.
{"formula": "LaGaO3", "space_group": "Pm-3m", "property": "elastic stiffness", "method": {"name": "r²SCAN, from the stresses under strains of about 1% with the atoms relaxed, at 0 K", "program": "dft", "known_error": "In our tests of r²SCAN on semiconductors and insulators without moments, the bulk modulus was typically 6% from the measured one (167 crystals), and the shear modulus 4%, mostly too high (57)."}, "notes": ["The constants are the independent ones, in Voigt's notation.", "The first three moduli are a polycrystal's, as Hill's means of Reuss's and Voigt's bounds, and they give the sound speeds and the Debye temperature. The hydrostatic bulk modulus is a single crystal's, in the limit of zero pressure. The minimum conductivity is Cahill's estimate of what vibrations alone would carry in the same solid fully disordered, at high temperature, and isn't the crystal's.", "An elastically stable crystal can still have unstable vibrations.", "The remaining notes are on the crystal's structure and ground state.", "The gap in r²SCAN is typically 20 to 30% too narrow, by our tests."], "values": {"bulk_modulus_GPa": 200, "shear_modulus_GPa": 116, "young_modulus_GPa": 291, "poisson_ratio": 0.26, "elastically_stable": true, "elastic_constants_GPa": {"C11": 343, "C12": 129, "C44": 122}, "density_g_per_cm3": 7.31, "hydrostatic_bulk_modulus_GPa": 200, "bulk_modulus_bounds_GPa": [200, 200], "shear_modulus_bounds_GPa": [116, 116], "universal_anisotropy_index": 0.02, "bulk_over_shear_modulus": 1.73, "young_moduli_along_x_y_z_GPa": [272, 272, 272], "linear_compressibilities_along_x_y_z_per_TPa": [1.66, 1.66, 1.66], "longitudinal_sound_speed_km_per_s": 6.97, "transverse_sound_speed_km_per_s": 3.98, "mean_sound_speed_km_per_s": 4.42, "debye_temperature_K": 581, "minimum_lattice_thermal_conductivity_W_per_m_K": 1.6}, "measured": ["Measured on LaGaO3 (Pnma): bulk modulus 165 GPa (second-order Birch-Murnaghan fit to published V-P data).", "Measured on LaGaO3 (Pnma): bulk modulus 172 GPa (isothermal equation of state from diffraction to 2.2 GPa).", "Measured on LaGaO3 (perovskite, Pnma): density 7.208 g/cm³ (from unit-cell volume)."], "structure": {"cell": {"a": 3.878}, "sites": [["La", "1a", 0, 0, 0], ["Ga", "1b", 0.5, 0.5, 0.5], ["O", "3c", 0, 0.5, 0.5]], "relaxed_in": "r²SCAN", "starting_structure": "a calculated one from the Materials Project"}, "ground_state": {"method": "r²SCAN", "program": "dft", "energy_above_hull_meV_per_atom": 40, "magnetic_order": "none"}, "notes_on_the_results": {"notes": ["The remaining notes are on the crystal's structure and ground state.", "The crystal lies 40 meV per atom above another structure of this formula, a measured one (COD 1526869) in space group Pnma."]}, "run_times": {"this_property": ["r²SCAN relaxation in a fixed cell for the elastic constants, 2 runs (5 atoms, 500 k-points, 1 step): 4 s each on 4 vCPUs (AMD EPYC)."]}}